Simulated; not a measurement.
{"formula": "Bi3O4F", "space_group": "P2/c", "property": "orbital make-up of the electronic states", "method": {"name": "r²SCAN, with Löwdin's projections of the states", "program": "our DFT code", "known_error": "In our tests on 61 crystals, our DFT code and VASP agreed within 0.05 eV on a centre and 1 point on a share nine times in ten, but another choice of orbitals often changes a share by 10 to 60% of itself, and typically moves a centre by 0.1 eV, or by 0.3 for an early metal's d and 0.7 for a metal's p."}, "notes": ["Our DFT code projects the states on free atoms' orbitals, made orthogonal by Löwdin's method, and our own script averages over energy, so counts and shares are approximate.", "A shell's centre is the mean energy of the middle 80% of its filled states, over all its element's atoms, and its marks are the means around their 10% and 90% points. Its count includes its share of the bonds, so a formally empty shell has one too.", "What a shell has below the lowest energy that is counted, as in the 2s bands of N, O and F, is left out, so its count can be short.", "Energies are from the valence-band top, and states are counted down to −12 eV, or −17 for Bi 6s. A shell may have gaps between its marks, so its centre is a mean and needn't be a level. Weight in a distant band can pull a mark far out, and the centre too.", "The shares of the highest filled and the lowest empty state are means over any states that are degenerate with them. Those within 0.3 eV can differ, since a flatter band nearby can outweigh that state.", "The rest of the states lies in shells that aren't named, such as most elements' outer s, or in no orbital, as between the atoms.", "These states are calculated without spin–orbit coupling, which would split Bi 6p.", "The remaining notes are on the crystal's structure and ground state.", "With spin–orbit coupling a gap in r²SCAN is usually too narrow, so it needn't be nearer the real one than the gap without."], "caution": "The crystal's structure or ground state is in some doubt; see the notes after the results.", "values": {"filled_shells": {"Bi 6s": {"electrons_per_atom": 1.7, "centre_eV": -8.26, "lower_mark_eV": -10.3, "upper_mark_eV": -1.3}, "Bi 6p": {"electrons_per_atom": 1.4, "centre_eV": -3.53, "lower_mark_eV": -5.1, "upper_mark_eV": -1.3}, "O 2p": {"electrons_per_atom": 5.0, "centre_eV": -2.53, "lower_mark_eV": -5.8, "upper_mark_eV": -0.9}, "F 2p": {"electrons_per_atom": 5.7, "centre_eV": -3.65, "lower_mark_eV": -4.9, "upper_mark_eV": -2.1}}, "shares_within_0.3_eV_of_the_valence_band_top_percent": {"O 2p": 72, "Bi 6s": 17, "Bi 6p": 7, "F 2p": 1, "the rest": 3}, "shares_within_0.3_eV_of_the_conduction_band_bottom_percent": {"Bi 6p": 66, "O 2p": 10, "Bi 6s": 6, "F 2p": 1, "the rest": 18}, "shares_of_the_highest_filled_state_percent": {"O 2p": 73, "Bi 6s": 19, "Bi 6p": 5, "the rest": 3}, "shares_of_the_lowest_empty_state_percent": {"Bi 6p": 69, "O 2p": 7, "Bi 6s": 5, "F 2p": 1, "the rest": 19}}, "structure": {"cell": {"a": 9.195, "b": 5.624, "c": 5.659, "beta": 98.47}, "sites": [["Bi", "2e", 0, 0.2003, 0.25], ["Bi", "4g", 0.3105, 0.2906, 0.8671], ["O", "4g", 0.1305, 0.082, 0.949], ["O", "4g", 0.2134, 0.4336, 0.534], ["F", "2f", 0.5, 0.3896, 0.25]], "relaxed_in": "r²SCAN", "starting_structure": "a calculated one from the Materials Project"}, "ground_state": {"method": "r²SCAN", "program": "our DFT code", "energy_above_hull_meV_per_atom": 14, "magnetic_order": "none"}, "notes_on_the_results": {"notes": ["The remaining notes are on the crystal's structure and ground state.", "Learned potentials relaxed some other structures of this formula and put them higher, and DFT didn't calculate them, so one may still be lower.", "Without spin–orbit coupling, a wide gap in r²SCAN of an oxide of Bi is typically within about 10% of the measured edge of absorption."]}, "run_times": {"this_property": ["Our DFT code, r²SCAN single point with density of states (16 atoms, 75 k-points, 600-point k-mesh for the density of states): 31 s on 16 vCPUs (AMD EPYC)."]}}